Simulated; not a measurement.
{"formula": "Sr2MgIrGa2", "space_group": "Ibam", "property": "relaxed structure and formation energy", "method": {"name": "r²SCAN", "program": "dft", "known_error": "On alloys and other crystals with few anions or none in our tests, it missed measured formation enthalpies by 0.05 eV per atom and volumes by 1.5% on average. Its competing phases and elements may have used any of our builds. Put on one zero, their energies agreed within 0.13 meV per atom in nine of ten, but about one magnetic run in fifty ended in another state."}, "notes": ["A learned potential took the relaxation's first steps, and DFT finished it. No distortion of lower symmetry was looked for, except any that an order of spins or orbitals brings, so the crystal may be unstable against one.", "The values with spin–orbit coupling rest on a further run, with no atom moved. All the others leave it out.", "The hull is built from a list of measured and predicted phases of these elements, in the same method. Most of those were relaxed by a learned potential and then loosely by DFT, which in a few left the potential's cell as it was.", "In our tests the cohesive energies of 22 transition metals missed by 0.4 eV per atom on average, and a compound carries its elements' errors in proportion.", "The states at the Fermi level are averaged over about 0.1 eV.", "The formation energy is relative to fcc Sr (ferromagnetic in r²SCAN, unlike the real metal; the moments lower that metal by about 8 meV per Sr atom), hcp Mg, fcc Ir and α-Ga.", "Our list of phases has no other structure of this formula, so none was compared."], "structure": {"cell": {"a": 6.272, "b": 15.36, "c": 6.263}, "sites": [["Sr", "8j", 0.247, 0.1637, 0], ["Mg", "4a", 0, 0, 0.25], ["Ir", "4b", 0.5, 0, 0.25], ["Ga", "8j", 0.219, 0.4062, 0]], "relaxed_in": "r²SCAN", "before_relaxation": {"source": "a calculated one from the Alexandria database", "space_group": "Ibam", "cell": {"a": 6.273, "b": 15.486, "c": 6.3}, "sites": [["Sr", "8j", 0.244, 0.1645, 0], ["Mg", "4a", 0, 0, 0.25], ["Ir", "4b", 0.5, 0, 0.25], ["Ga", "8j", 0.2191, 0.4046, 0]]}}, "values": {"formation_energy_eV_per_atom": -0.435, "energy_above_hull_meV_per_atom": 71, "cohesive_energy_eV_per_atom": 3.45, "band_gap_eV": 0.0, "states_at_fermi_level_per_eV_per_atom": 0.55, "unenhanced_sommerfeld_coefficient_mJ_per_K2_per_mol_of_atoms": 1.3, "density_g_per_cm3": 5.85, "volume_Å3_per_atom": 25.14, "magnetic_order": "none", "formation_energy_with_spin_orbit_eV_per_atom": -0.428, "band_gap_with_spin_orbit_eV": 0.0, "states_at_fermi_level_with_spin_orbit_per_eV_per_atom": 0.55, "dimensions_of_bonding": 3, "is_polar": false, "nearest_neighbours_Å": {"Ir–Ga": 2.53, "Mg–Ga": 2.76, "Sr–Ga": 3.15}, "neighbours": {"Sr": "5 Ga at 3.15 to 3.73 Å, 2 Mg at 3.34 Å and 2 Ir at 3.36 Å", "Mg": "4 Ga at 2.76 Å, 2 Mg at 3.13 Å, 2 Ir at 3.14 Å and 4 Sr at 3.34 Å [distorted cuboctahedron]", "Ir": "4 Ga at 2.53 Å, 2 Ir at 3.13 Å, 2 Mg at 3.14 Å and 4 Sr at 3.36 Å [distorted cuboctahedron]", "Ga": "2 Ir at 2.53 Å, 2 Mg at 2.76 Å and 5 Sr at 3.15 to 3.73 Å"}, "shortest_distances_of_other_pairs_Å": {"Ga–Ga": 3.98}, "lowest_mixture_of_other_formulas": [{"formula": "Sr3Ir2Ga3", "space_group": "Pnma", "share_of_atoms": 0.415, "formation_energy_eV_per_atom": -0.586, "structure_is_from": "Alexandria"}, {"formula": "Sr8Ga7", "space_group": "P2_13", "share_of_atoms": 0.333, "formation_energy_eV_per_atom": -0.481, "structure_is_from": "the Materials Project"}, {"formula": "Mg3Ir", "space_group": "P6_3cm", "share_of_atoms": 0.163, "formation_energy_eV_per_atom": -0.35, "structure_is_from": "the Materials Project"}, {"formula": "Mg2IrGa", "space_group": "P6_3/mmc", "share_of_atoms": 0.089, "formation_energy_eV_per_atom": -0.508, "structure_is_from": "Alexandria"}], "energy_above_that_mixture_meV_per_atom": 71}, "notes_on_the_results": {"notes": ["No lower state came from starting with parallel or opposed spins."]}, "run_times": {"relaxation_and_ground_state": ["The learned potential PET-MAD, first guess at the structure, which DFT may not use (12 atoms): 13 s on 4 vCPUs (AMD EPYC).", "r²SCAN single point, 6 runs (12 atoms): from 14 s (128 k-points, light settings) to 31 s (120 k-points, spin-polarised, light settings) on 4 vCPUs, summing to 2.2 min.", "r²SCAN single point, 5 runs: from 12 s (12 atoms, 288 k-points) to 23 s (24 atoms, 60 k-points, spin-polarised, light settings) on 16 vCPUs, summing to 89 s.", "r²SCAN relaxation (12 atoms, 120 k-points, 4 steps): 12 s on 16 vCPUs (AMD EPYC).", "r²SCAN single point with band energies (12 atoms, 147 k-points, bands at 169 k-points): 18 s on 16 vCPUs (AMD EPYC).", "r²SCAN single point with density of states (12 atoms, 64 k-points, 512-point k-mesh for the density of states): 9 s on 16 vCPUs (AMD EPYC).", "r²SCAN+SOC single point with density of states (12 atoms, 64 k-points, 512-point k-mesh for the density of states): 36 s on 16 vCPUs (AMD EPYC).", "Together these used 54 vCPU-minutes."]}}